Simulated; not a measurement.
{"formula": "Sc3Mg2Cu2", "space_group": "Cmmm", "property": "magnetic ordering temperature, exchange couplings and magnons", "method": {"name": "r²SCAN linear response, with a classical Monte Carlo", "program": "The DFT code and UppASD 6.0.2"}, "notes": ["The spins are turned slightly, with all the electrons free to relax, and the energy is mapped on E = −Σ J e·e over pairs of unit vectors, so a positive J favours parallel spins.", "The model leaves out anisotropy, which can hold a collinear order against a small gain.", "The Curie–Weiss temperature is much rougher than an ordering temperature, and can have the wrong sign where couplings compete.", "A coupling's neighbours are the number of such pairs that an atom of its first site has, on average.", "An element's sites are numbered as they come in the structure."], "caution": "Some of these results are doubtful; see the notes after them.", "values": {"curie_temperature_K": null, "mean_field_temperature_K": null, "curie_weiss_temperature_K": 64, "model_keeps_the_order": false, "magnon_bandwidth_meV": null, "mean_spins_with_what_they_induce_μB": {"Sc1": 0.55}, "chief_couplings": [{"pair": "Sc1–Sc1", "distance_Å": 3.29, "neighbours": 2, "J_meV": 8.7}, {"pair": "Sc1–Sc1", "distance_Å": 4.22, "neighbours": 2, "J_meV": -2.2}, {"pair": "Sc1–Sc1", "distance_Å": 5.35, "neighbours": 4, "J_meV": -0.14}, {"pair": "Sc1–Sc1", "distance_Å": 6.59, "neighbours": 2, "J_meV": -0.7}, {"pair": "Sc1–Sc1", "distance_Å": 7.82, "neighbours": 4, "J_meV": 0.6}, {"pair": "Sc1–Sc1", "distance_Å": 9.88, "neighbours": 2, "J_meV": -0.5}, {"pair": "Sc1–Sc1", "distance_Å": 10.27, "neighbours": 4, "J_meV": 0.6}]}, "structure": {"cell": {"a": 4.22, "b": 20.111, "c": 3.293}, "sites": [["Sc", "2a", 0, 0, 0], ["Sc", "4i", 0, 0.1759, 0], ["Mg", "4j", 0, 0.4167, 0.5], ["Cu", "4j", 0, 0.2829, 0.5]], "relaxed_in": "r²SCAN", "starting_structure": "a calculated one from the Alexandria database"}, "ground_state": {"method": "r²SCAN", "program": "dft", "energy_above_hull_meV_per_atom": 38, "magnetic_order": "ferromagnetic", "kind_of_order_is_decided_in_this_method": false}, "notes_on_the_results": {"notes": ["In this calculation it is a metal.", "All of one atom's couplings add up to: Sc1 +16.5 meV. The model fades them out between 12 and 24 Å, and each sum is of the faded ones, though the chief couplings are given whole.", "Cooled in UppASD, the model ends in a spiral or canted state, 1.1 meV per spin below this order. That gain is 12.2% of the cooled state's energy. In that state the Sc1–Sc1 pairs at 3.29 Å that are parallel in this order have a mean cosine of +0.81, and the Sc1–Sc1 pairs at 4.22 Å that are parallel in this order have a mean cosine of −0.81.", "In a classical Monte Carlo (UppASD) the cooled state orders at 23 K, against 73 K in mean field. Since that state isn't the collinear order that was calculated, neither of its temperatures is given as a value. Couplings from small turns may not hold so far from the calculated order, so they suggest only that turning some spins would lower it. In one direction its order has next to no stiffness, since its layers or chains are hardly coupled or since couplings cancel, and a lone layer or chain of such spins never quite orders. So the Monte Carlo's figure is only an estimate: the temperature at which the order spreads across the finite sample that was simulated, or across one of its layers. Whether and where the real crystal orders would depend on its anisotropy and on quantum fluctuations, which are left out.", "The response is on a k-mesh of 768 points, with a smearing of 0.1 eV.", "A metal's distant couplings converge slowly. In our test on 142 metals of up to 16 atoms, by the force theorem, a k-mesh 1.5 times as fine, with the couplings faded out by 36 Å, changed the mean-field temperature by a median 1%. It changed those stiffnesses and magnon speeds that we would give as values by a median 3%, and one in ten by over 14%, and it reversed the order's stability against small turns in 9 of the metals.", "The remaining notes are on the crystal's structure and ground state.", "The magnetic order is undecided, since the lowest states are too close to rank with confidence. DFT often gives a metal weak moments that the real one lacks, so this one's may not be real."]}, "run_times": {"this_property": ["r²SCAN single point (7 atoms, 112 k-points, spin-polarised, light settings): 9 s on 4 vCPUs (AMD EPYC).", "r²SCAN single point with exchange couplings (7 atoms, 768 k-points, spin-polarised): 5.8 min on 8 vCPUs (Intel Xeon).", "UppASD, classical Heisenberg Monte Carlo temperature scan with the model's ground state (1 spin and 213 couplings per cell, supercells of some thousands of spins): 4.8 min on 2 vCPUs (AMD EPYC).", "Together these used 57 vCPU-minutes."]}}